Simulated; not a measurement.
{"formula": "Sr6TeSe3S2", "space_group": "C2/m", "property": "Seebeck coefficient against doping and temperature", "of": {"carriers": "electrons"}, "method": {"name": "Boltzmann equation at a constant relaxation time, on HSE06's bands with spin–orbit coupling, as our own script fitted them to its levels and r²SCAN's", "program": "The DFT code and BoltzTraP2 26.3.1", "known_error": "In our only tests with gaps over 1 eV in r²SCAN, on three oxides and TiCoSb, whose gaps reach 2.2 eV, it fell short of all 14 measured coefficients, typically by a third. Our checks add no k-points between the lines that a note describes, so a value can occasionally be off by several times what they show, above all where many bands cross near an edge, as in a supercell."}, "notes": ["Each mass is that of one parabolic band with as many electrons and the same conductivity or Seebeck coefficient.", "The values without an axis are for grains of all orientations side by side. In so low a symmetry the axes are the conductivity's principal ones, which are found anew at each doping and temperature.", "While one sign of carrier conducts, the coefficient depends on how the relaxation time changes with energy, and not on its length. The second set of values has scattering in proportion to the density of states, which in doped crystals missed measurements by more, nearly always falling short, and sometimes had the wrong sign.", "The highest power factor is sought among the dopings of 10¹⁷ to 10²¹ per cm³ that give the coefficient the carriers' own sign, and leave the Fermi level within 0.5 eV of the gap.", "Doping only moves the Fermi level in the static crystal's bands, which is crude at 10²¹ per cm³. Phonon drag and polarons are left out, and whether the crystal can be so doped or so heated isn't calculated.", "The remaining notes are on the crystal's structure and ground state.", "The gap in r²SCAN+rVV10 is typically 20 to 30% too narrow, by our tests.", "With spin–orbit coupling a gap in r²SCAN+rVV10 is usually too narrow, so it needn't be nearer the real one than the gap without."], "structure": {"cell": {"a": 19.232, "b": 4.412, "c": 8.846, "beta": 103.22}, "sites": [["Sr", "4i", 0.1696, 0, 0.5786], ["Sr", "4i", 0.1718, 0, 0.0929], ["Sr", "4i", 0.4969, 0, 0.736], ["Te", "2a", 0, 0, 0], ["Se", "2c", 0, 0, 0.5], ["Se", "4i", 0.3346, 0, 0.1693], ["S", "4i", 0.3317, 0, 0.663]], "relaxed_in": "r²SCAN+rVV10", "starting_structure": "a calculated one from the Alexandria database"}, "values": {"net_doping_per_cm3": [1e+18, 1e+19, 1e+20, 1e+21], "seebeck_coefficient_microvolt_per_K": {"300 K": [-484, -289, -119, -26], "600 K": [-576, -379, -191, -55], "900 K": [-629, -431, -238, -82]}, "seebeck_coefficient_with_scattering_by_density_of_states_microvolt_per_K": {"300 K": [-418, -231, -85, -14], "600 K": [-523, -328, -149, -32], "900 K": [-579, -381, -193, -51]}, "seebeck_coefficient_by_axis_microvolt_per_K": {"best conducting": {"300 K": [-478, -284, -117, -30], "600 K": [-574, -377, -191, -59], "900 K": [-630, -432, -240, -86]}, "second": {"300 K": [-478, -285, -117, -28], "600 K": [-574, -377, -190, -56], "900 K": [-628, -430, -238, -81]}, "third": {"300 K": [null, null, null, -17], "600 K": [-581, -384, -193, -49], "900 K": [-629, -431, -237, -78]}}, "conductivity_over_relaxation_time_1e18_per_ohm_m_s": {"300 K": [0.073, 0.73, 7.2, 63], "600 K": [0.071, 0.71, 7.0, 63], "900 K": [0.069, 0.69, 6.9, 62]}, "conductivity_over_relaxation_time_by_axis_1e18_per_ohm_m_s": {"best conducting": {"300 K": [0.079, 0.78, 7.4, 67], "600 K": [0.074, 0.74, 7.3, 67], "900 K": [0.072, 0.72, 7.1, 67]}, "second": {"300 K": [0.078, 0.77, 7.4, 66], "600 K": [0.074, 0.73, 7.2, 65], "900 K": [0.071, 0.71, 7.0, 64]}, "third": {"300 K": [null, null, null, 56], "600 K": [0.066, 0.66, 6.7, 56], "900 K": [0.065, 0.65, 6.5, 56]}}, "fermi_level_above_the_conduction_band_bottom_eV": {"300 K": [-0.07, -0.01, 0.08, 0.37], "600 K": [-0.21, -0.09, 0.06, 0.37], "900 K": [-0.37, -0.19, 0.01, 0.35]}, "conductivity_mass_in_electron_masses": {"300 K": [0.38, 0.39, 0.39, 0.45], "600 K": [0.39, 0.4, 0.4, 0.45], "900 K": [0.41, 0.41, 0.41, 0.45]}, "seebeck_mass_in_electron_masses": {"300 K": [0.93, 0.93, 0.96, 0.85], "600 K": [0.95, 0.95, 0.96, 0.93], "900 K": [0.95, 0.95, 0.95, 0.95]}, "highest_power_factor_over_relaxation_time_1e10_W_per_m_K2_s": {"300 K": 10, "600 K": 28, "900 K": 48}, "doping_at_that_power_factor_per_cm3": {"300 K": 9e+19, "600 K": 2e+20, "900 K": 3e+20}, "seebeck_coefficient_at_that_power_factor_microvolt_per_K": {"300 K": -128, "600 K": -136, "900 K": -145}, "gap_of_these_bands_eV": 2.61}, "ground_state": {"method": "r²SCAN+rVV10", "program": "dft", "energy_above_hull_meV_per_atom": 30, "magnetic_order": "none"}, "notes_on_the_results": {"notes": ["The bands are r²SCAN's, corrected by a fit to HSE06's own levels at 36 k-points. Near the edges the fit misses a point that is left out of it by about 2 meV, on average.", "The bands have a gap of 2.61 eV, against a gap of 2.22 eV in r²SCAN with spin–orbit coupling.", "Within 0.3 eV of their bottom, the conduction bands have minima at the zone-boundary point k = (1, 0, 0) (one valley) and at the zone-boundary point k = (0.5, 0.5, 0) (2 valleys, 0.01 eV higher). Here k is in the reciprocal axes of the conventional cell. Valleys with a barrier of under 15 meV between them count as one. Where two bands cross, the interpolation can make the crossing look like a valley.", "The sums count the calculated bands' states within 1.2 eV of the band edges, with BoltzTraP2's limit on the Fermi function's argument (fd._FD_XMAX) set to 60. For the second set, our script finds the mean squared velocity at each energy in bins of 0.005 meV, on up to eight randomly shifted k-meshes.", "BoltzTraP2 interpolated the bands from 1,326 k-points that symmetry leaves distinct, and misses further points near the edges by about 1 meV. The crystal's lattice planes lie up to 9.4 Å apart, so each k-point near a band edge was put on a line of 16 across the zone, at right angles to those planes. As a check, the sums were repeated with lines of half as many, and with a Fourier series that is smoother from one line to the next, each time with other random shifts. That changes the given tables of Seebeck coefficients and conductivities by 5% or less, with a coefficient's size taken as at least 86 μV/K and at most 500. Any that it changes by over 5%, or doesn't give, is null, as is an axis's coefficient wherever its conductivity is. So is any mass or power factor that rests on one, or itself changes by over 10%, or whose best doping isn't settled."]}, "run_times": {"this_property": ["r²SCAN single point, 2 runs (12 atoms): 15 s (24 k-points) and 35 s (120 k-points) on 4 vCPUs (AMD EPYC).", "r²SCAN single point with band energies (12 atoms, 24 k-points, bands at 64 k-points): 13 s on 16 vCPUs (AMD EPYC).", "r²SCAN single point with band energies (12 atoms, 24 k-points, bands at 32 k-points): 25 s on 4 vCPUs (AMD EPYC).", "r²SCAN+SOC single point with band energies, 7 runs (12 atoms, 24 k-points): from 15 s (bands at 9 k-points) to 58 s (bands at 66 k-points) on 16 vCPUs, summing to 3.8 min.", "Gaussian-process model of a hybrid's correction to the bands, 3 runs: 1 to 2 s each on 4 vCPUs (Intel Xeon), summing to 4 s.", "HSE06+SOC single point with band energies, 3 runs (12 atoms, 15 k-points, light settings): from 41 s to 70 s (both of those: bands at 9 k-points) on 32 vCPUs, summing to 2.9 min.", "r²SCAN+SOC single point with band energies, 10 runs (12 atoms, 24 k-points): from 40 s to 3.5 min (both of those: bands at 102 k-points) on 16 vCPUs (Intel Xeon), summing to 23 min.", "BoltzTraP2, band interpolation and Boltzmann transport, 3 runs (12 atoms, 10 bands): from 10 s (668 irreducible k-points) to 13 s (1,326 irreducible k-points) on 4 vCPUs (AMD EPYC), summing to 36 s.", "BoltzTraP2, band interpolation and search for valleys (12 atoms, 10 bands, 314 irreducible k-points): 3 s on 4 vCPUs (AMD EPYC).", "Together these used 8.9 vCPU-hours."]}}